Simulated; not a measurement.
{"material": "amorphous SiO₂/largely crystalline HfO₂ with an oxide layer of Al, at 10.9×10¹⁴ cations/cm²", "family": "thinner and thicker dipole layers between amorphous silica and largely crystalline hafnia", "design": {"dopant": "Al", "codopant": null, "share": 50, "cations": 12}, "added_cations_1e14_per_cm2": {"Al": 10.88}, "method": "Learned potentials made this structure. NEP89 quenched the two films, and PET-MAD relaxed them, and then, with every mass set to 25 u, melted the middle of the stack at 5000 K, held it at 3200 K for 4.5 ps, cooled it to 1400 K in 9 ps and then to 100 K, and relaxed it. r²SCAN at 500 eV (PAW, Γ point, dipole correction) then relaxed it for up to 12 steps, towards 0.12 eV/Å. Atoms tagged 0 stayed where the potentials put them, and those tagged 2 moved as one body. The undoped stacks' and crystalline oxides' values were calculated beforehand in the DFT code, with the same PAW files. A threshold shift is the vacuum step of a blank, which is the same stack with a layer of HfO₂, less this stack's. The blank's layer has as many cations as this one. What HSE06 adds to the blank is taken from a blank with eight. No cell was tested for whether bonds still join the silica to the hafnia.", "check_against_measurements": "At this dose the method failed its check. With La, Al and Y, mean shifts from the blank were 0.37 V off, where predicting no shift gives 0.29, though the three came out in the measured order. From the stack with no layer, which wasn't the check's zero, they were 0.20 V off. The measured values were interpolated or scaled from other doses, and the other elements and quantities are unchecked at this one. Measured with Al alone, in other stacks: +40 mV for each 10¹⁴/cm² (Suarez-Segovia et al., IEEE Electron Device Letters), and +0.12 V for 0.56 nm of its oxide (Zheng et al., IEEE Transactions on Electron Devices, 2022).", "limits": "There is no silicon channel, gate metal or fixed charge, and the layer was put at the interface by hand. The potentials have no explicit long-range electrostatics. PET-MAD's energies favour large dipoles more than r²SCAN's do, so it probably exaggerates differences between layers. The slab's free faces can set its gap. The melt's height is fixed by an assumed volume for each oxide, which the added thickness mostly repeats.", "note": "This is one small glass. Its step scatters from glass to glass by 0.6 to 1.2 V, depending on the layer, so only the mean of many is a prediction. A state's shares are as the DFT code divides it among the atoms, and another division would give other shares.", "zero_of_the_shifts": "The blank only adds HfO₂ to HfO₂, which should shift nothing, yet its vacuum step lies 0.41 ± 0.05 V from that of the stack with no layer, for an unknown cause. So the zero of these shifts is unsure by about that much, and those from the blank were mostly more negative than the measured ones.", "threshold_shift_of_all_cells_V": {"mean": 0.295, "standard_error": 0.088, "cells": 125, "mean_from_the_stack_with_no_layer": 0.718}, "r2SCAN": {"vacuum_step_hafnia_less_silica_eV": -2.096, "slab_gap_eV": 3.701, "highest_filled_state_shares": {"Si": 0.03, "O": 0.96, "Hf": 0.0, "Al": 0.01}, "lowest_empty_state_shares": {"Si": 0.0, "O": 0.39, "Hf": 0.6, "Al": 0.0}, "threshold_shift_V": 0.643, "largest_force_left_eV_per_angstrom": 0.17, "dopants": {"Al": {"effective_coordination_number": 4.24, "oxygen_bond_angstrom": 1.816, "share_of_its_oxygens_on_Si": 0.35, "share_of_its_oxygens_on_Hf": 0.59}}, "Si_O_Si_bridges": 41, "oxygens_on_one_Si": 14, "O_O_bonds": 0}, "structure_from_the_learned_potentials": {"cell_angstrom": [10.5, 10.5, 30.0], "elements": "Si O O O O Si O Si O O O O O O O O Si O O O O Si Si O Si Si Si Si O O O O O O O O O Si O O O Si Si O O O Si O Si Si Si Si O O Si O O O O O O O Si Si O O Si Si O Si O O O O O O O Hf O O O O O O Hf Hf Hf Hf Hf Hf Hf O O Hf Hf Hf Hf Hf Hf Hf Hf Hf Hf O O O O O Hf O O O Hf O O Hf O O O O O O O O O O O O O Hf O O Hf O O O O O Hf O O O O O Al O Al O Al O Al O O O Al Al O O O Al Al O O O Al O Al Al O O O Al O O", "tags": "000001100110010111111111100010001000000110111110011101001001010011111110221112121112121112222121111112212212211121221112221222122211222211122112111111111111111111111111111111", "positions_angstrom": [[9.438, 1.567, 7.628], [3.667, 6.087, 7.788], [10.252, 8.343, 6.008], [7.912, 2.169, 7.781], [0.241, 3.894, 8.91], [1.205, 5.47, 12.368], [4.137, 0.849, 11.236], [0.986, 3.529, 7.536], [6.335, 0.138, 7.543], [8.088, 6.433, 14.05], [5.903, 9.558, 10.621], [3.45, 8.221, 9.311], [4.907, 9.695, 5.651], [10.477, 0.907, 11.509], [9.073, 8.654, 8.507], [1.974, 4.062, 12.4], [2.797, 3.286, 13.558], [6.606, 1.481, 11.796], [8.822, 7.367, 11.355], [2.475, 9.77, 12.559], [4.138, 7.732, 11.91], [8.092, 7.561, 12.831], [7.281, 2.057, 13.126], [0.941, 5.807, 10.808], [10.256, 5.013, 9.953], [6.342, 1.71, 7.898], [2.511, 9.424, 8.721], [1.383, 8.343, 6.211], [1.479, 1.044, 16.248], [2.467, 2.821, 7.659], [5.47, 8.047, 7.591], [5.261, 2.635, 7.082], [4.475, 3.173, 16.172], [9.355, 0.16, 6.848], [1.267, 4.969, 6.862], [10.402, 2.577, 6.772], [9.43, 6.233, 9.248], [3.481, 10.419, 6.063], [10.253, 1.352, 9.022], [1.834, 10.446, 9.744], [5.516, 6.947, 9.881], [2.72, 5.62, 6.541], [3.627, 0.367, 12.699], [7.936, 3.574, 12.974], [5.861, 1.624, 9.436], [6.57, 7.694, 12.347], [10.07, 1.059, 13.058], [7.583, 8.795, 6.263], [6.082, 9.27, 6.728], [5.662, 0.692, 10.747], [5.511, 8.021, 11.166], [9.42, 7.819, 9.886], [2.229, 6.995, 5.778], [6.276, 2.288, 14.353], [9.071, 9.065, 6.919], [2.196, 9.582, 5.493], [0.281, 0.016, 14.017], [1.453, 8.596, 7.817], [3.56, 4.339, 5.875], [10.342, 9.097, 10.401], [3.37, 10.364, 7.703], [1.909, 6.661, 13.242], [4.518, 7.212, 8.6], [3.714, 2.834, 6.562], [9.893, 9.885, 16.445], [9.484, 4.07, 11.026], [0.879, 10.31, 17.11], [9.48, 3.872, 12.631], [10.354, 2.666, 13.332], [0.274, 0.174, 10.121], [3.001, 1.691, 13.406], [3.457, 1.497, 5.632], [0.247, 9.824, 22.481], [3.751, 2.05, 22.689], [0.061, 8.602, 18.81], [0.589, 0.587, 18.563], [7.174, 8.369, 18.917], [7.25, 0.578, 24.07], [5.818, 0.795, 20.277], [7.246, 9.823, 22.482], [5.682, 5.88, 20.459], [5.418, 3.446, 20.97], [2.072, 3.43, 20.75], [5.498, 6.984, 24.5], [5.346, 7.479, 19.266], [3.749, 0.576, 24.068], [0.438, 3.177, 16.444], [7.389, 9.958, 20.284], [1.838, 7.4, 19.17], [1.998, 8.415, 22.965], [8.999, 3.168, 22.985], [8.997, 4.542, 24.454], [2.0, 1.728, 24.505], [4.213, 5.03, 17.075], [5.498, 8.414, 22.965], [0.228, 9.939, 20.389], [1.974, 2.115, 19.266], [8.809, 2.206, 19.119], [8.94, 7.312, 18.74], [3.783, 4.903, 20.443], [3.952, 10.272, 20.382], [7.248, 5.834, 24.08], [3.748, 5.835, 24.079], [5.543, 8.812, 20.874], [8.998, 6.983, 24.5], [5.497, 9.789, 24.432], [5.697, 6.423, 17.616], [1.996, 4.542, 24.454], [5.499, 3.166, 22.986], [5.339, 8.517, 15.911], [10.075, 4.817, 15.936], [2.013, 0.571, 20.629], [0.248, 5.834, 24.078], [8.221, 6.947, 16.712], [3.746, 4.574, 22.5], [0.249, 0.578, 24.068], [4.088, 0.356, 16.065], [9.009, 8.615, 20.783], [3.564, 6.294, 18.862], [0.247, 4.576, 22.499], [5.498, 4.542, 24.454], [7.249, 4.576, 22.499], [2.891, 8.266, 14.807], [0.248, 2.053, 22.69], [9.001, 9.787, 24.433], [1.997, 6.984, 24.498], [3.82, 8.848, 18.958], [3.748, 7.298, 22.683], [0.247, 7.297, 22.682], [8.998, 8.413, 22.965], [8.522, 5.746, 19.958], [4.372, 3.883, 18.804], [2.0, 3.166, 22.985], [8.999, 1.726, 24.507], [7.248, 7.297, 22.682], [7.25, 2.052, 22.691], [8.482, 1.014, 13.381], [9.116, 0.745, 20.551], [0.064, 4.812, 20.29], [5.501, 1.727, 24.507], [1.999, 9.789, 24.434], [1.856, 5.898, 20.587], [1.839, 8.546, 20.794], [3.744, 9.823, 22.48], [5.393, 2.438, 19.486], [4.186, 4.061, 13.592], [3.098, 1.976, 16.127], [0.095, 3.326, 18.83], [3.574, 9.138, 16.191], [5.717, 5.346, 15.499], [9.273, 6.267, 15.364], [2.622, 5.931, 16.289], [8.729, 8.809, 13.602], [0.218, 6.151, 18.719], [7.139, 4.587, 20.577], [9.978, 9.156, 14.715], [7.222, 0.026, 15.682], [2.021, 3.227, 15.019], [2.236, 3.042, 17.47], [5.628, 10.29, 15.156], [5.413, 3.747, 14.753], [4.88, 10.273, 13.566], [7.057, 3.206, 19.144], [7.881, 0.461, 18.445], [1.81, 6.902, 15.106], [1.995, 9.102, 17.126], [2.967, 8.199, 13.012], [6.419, 6.942, 16.085], [9.26, 2.07, 16.956], [8.969, 3.47, 20.859], [3.858, 1.424, 19.077], [8.417, 0.487, 16.753], [0.123, 7.495, 15.19], [10.272, 5.222, 13.154]]}, "structure_after_r2SCAN": {"cell_angstrom": [10.5, 10.5, 30.0], "elements": "Si O O O O Si O Si O O O O O O O O Si O O O O Si Si O Si Si Si Si O O O O O O O O O Si O O O Si Si O O O Si O Si Si Si Si O O Si O O O O O O O Si Si O O Si Si O Si O O O O O O O Hf O O O O O O Hf Hf Hf Hf Hf Hf Hf O O Hf Hf Hf Hf Hf Hf Hf Hf Hf Hf O O O O O Hf O O O Hf O O Hf O O O O O O O O O O O O O Hf O O Hf O O O O O Hf O O O O O Al O Al O Al O Al O O O Al Al O O O Al Al O O O Al O Al Al O O O Al O O", "tags": "000001100110010111111111100010001000000110111110011101001001010011111110221112121112121112222121111112212212211121221112221222122211222211122112111111111111111111111111111111", "positions_angstrom": [[9.438, 1.567, 7.628], [3.667, 6.087, 7.788], [10.252, 8.343, 6.008], [7.912, 2.169, 7.781], [0.241, 3.894, 8.91], [1.177, 5.588, 12.34], [4.066, 1.012, 11.242], [0.986, 3.529, 7.536], [6.335, 0.138, 7.543], [8.008, 6.405, 13.877], [5.736, 9.61, 10.641], [3.45, 8.221, 9.311], [4.907, 9.695, 5.651], [10.428, 0.999, 11.498], [9.073, 8.654, 8.507], [1.934, 4.165, 12.269], [2.756, 3.376, 13.411], [6.548, 1.476, 11.847], [8.681, 7.409, 11.286], [2.349, 9.858, 12.475], [3.985, 7.78, 11.933], [7.938, 7.582, 12.742], [7.228, 2.13, 13.137], [0.902, 5.929, 10.784], [10.278, 5.034, 9.938], [6.342, 1.71, 7.898], [2.511, 9.424, 8.721], [1.383, 8.343, 6.211], [1.249, 1.124, 16.016], [2.467, 2.821, 7.659], [5.47, 8.047, 7.591], [5.261, 2.635, 7.082], [4.254, 3.294, 16.076], [9.355, 0.16, 6.848], [1.267, 4.969, 6.862], [10.402, 2.577, 6.772], [9.43, 6.233, 9.248], [3.481, 10.419, 6.063], [10.253, 1.352, 9.022], [1.814, 10.435, 9.749], [5.459, 6.958, 9.914], [2.72, 5.62, 6.541], [3.495, 0.449, 12.647], [7.937, 3.601, 12.898], [5.862, 1.636, 9.442], [6.407, 7.718, 12.332], [10.013, 1.091, 13.045], [7.583, 8.795, 6.263], [6.082, 9.27, 6.728], [5.588, 0.749, 10.765], [5.352, 8.06, 11.165], [9.392, 7.828, 9.877], [2.229, 6.995, 5.778], [6.259, 2.463, 14.367], [9.071, 9.065, 6.919], [2.196, 9.582, 5.493], [0.184, -0.038, 13.926], [1.453, 8.596, 7.817], [3.56, 4.339, 5.875], [10.288, 9.124, 10.436], [3.37, 10.364, 7.703], [1.815, 6.791, 13.258], [4.518, 7.212, 8.6], [3.714, 2.834, 6.562], [9.584, 10.048, 16.295], [9.555, 4.072, 11.028], [0.565, 10.482, 16.934], [9.481, 3.922, 12.625], [10.311, 2.705, 13.452], [0.258, 0.188, 10.135], [2.88, 1.756, 13.41], [3.457, 1.497, 5.632], [-0.144, 10.085, 22.268], [3.36, 2.311, 22.476], [-0.383, 8.779, 18.676], [0.268, 0.774, 18.358], [6.832, 8.612, 18.71], [6.859, 0.839, 23.857], [5.423, 1.026, 20.099], [6.855, 10.085, 22.27], [5.288, 6.138, 20.298], [5.05, 3.702, 20.761], [1.708, 3.695, 20.583], [5.107, 7.246, 24.288], [5.017, 7.721, 19.028], [3.358, 0.837, 23.856], [0.193, 3.223, 15.984], [7.016, 10.216, 20.062], [1.362, 7.556, 18.898], [1.607, 8.676, 22.753], [8.608, 3.429, 22.772], [8.606, 4.803, 24.242], [1.609, 1.989, 24.292], [3.918, 5.164, 16.917], [5.108, 8.676, 22.752], [-0.14, 10.176, 20.176], [1.582, 2.378, 19.095], [8.42, 2.453, 18.884], [8.537, 7.495, 18.57], [3.382, 5.212, 20.264], [3.55, 10.478, 20.094], [6.857, 6.095, 23.867], [3.357, 6.096, 23.866], [5.089, 9.032, 20.644], [8.607, 7.245, 24.288], [5.106, 10.05, 24.219], [5.469, 6.423, 17.574], [1.605, 4.803, 24.241], [5.109, 3.428, 22.773], [5.112, 8.571, 15.946], [9.814, 4.908, 15.816], [1.63, 0.838, 20.444], [-0.143, 6.095, 23.866], [7.918, 7.067, 16.555], [3.356, 4.836, 22.287], [-0.142, 0.839, 23.856], [3.862, 0.455, 16.036], [8.605, 8.88, 20.617], [3.218, 6.665, 18.727], [-0.144, 4.837, 22.286], [5.107, 4.804, 24.241], [6.858, 4.838, 22.286], [2.716, 8.457, 14.898], [-0.142, 2.314, 22.477], [8.61, 10.048, 24.22], [1.606, 7.245, 24.286], [3.749, 9.27, 18.4], [3.358, 7.559, 22.471], [-0.144, 7.559, 22.469], [8.608, 8.674, 22.753], [8.111, 5.969, 19.804], [3.9, 4.119, 18.659], [1.609, 3.428, 22.772], [8.608, 1.988, 24.294], [6.857, 7.558, 22.47], [6.86, 2.313, 22.478], [8.439, 1.093, 13.435], [8.753, 0.989, 20.315], [-0.354, 5.007, 20.108], [5.11, 1.988, 24.295], [1.609, 10.05, 24.221], [1.428, 6.142, 20.368], [1.608, 8.83, 20.458], [3.353, 10.084, 22.268], [4.998, 2.666, 19.299], [4.175, 4.074, 13.408], [2.887, 2.061, 15.974], [-0.264, 3.48, 18.778], [3.359, 9.267, 16.472], [5.444, 5.501, 15.373], [9.049, 6.369, 15.27], [2.304, 6.104, 16.272], [8.493, 8.859, 13.528], [-0.217, 6.31, 18.501], [6.715, 4.822, 20.383], [9.72, 9.23, 14.634], [6.952, 0.054, 15.534], [1.945, 3.426, 14.841], [1.837, 3.149, 17.236], [5.341, 10.272, 15.137], [5.289, 3.856, 14.691], [4.693, 10.282, 13.524], [6.647, 3.437, 18.91], [7.499, 0.704, 18.235], [1.589, 7.113, 15.07], [1.596, 9.216, 17.108], [2.906, 8.356, 13.093], [6.128, 7.036, 16.045], [8.982, 2.222, 16.737], [8.523, 3.7, 20.663], [3.479, 1.661, 18.88], [8.11, 0.66, 16.564], [-0.118, 7.613, 15.156], [10.275, 5.263, 13.142]]}, "run_times": ["melt and quench of 2 cells with the learned potential PET-MAD, 64 runs (174 atoms): 3,056 to 6,190 s each on 4 vCPUs (AMD EPYC).", "r²SCAN relaxation, 128 runs (174 atoms): 103 to 1,002 s each on 16 vCPUs (AMD EPYC, Intel Xeon).", "HSE06 single point, 4 runs (174 atoms): 357 to 930 s each on 16 vCPUs (AMD EPYC, Intel Xeon)."]}